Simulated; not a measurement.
{"material": "amorphous Si₆₈Ca₂₆B₆ oxynitride with 45% N", "nominal_atomic_percent": {"B": 2.5, "Ca": 10.85, "N": 26.22, "O": 32.04, "Si": 28.38}, "how_its_cells_were_made": "The learned potential PET-MAD-S 1.6 cooled 6 melts of about 101 atoms (starting temperature 3800 to 4400 K) at 100 to 120 K/ps, with its pressure corrected to DFT's, to 45% of their starting temperature, and then to 300 K in a few ps. VASP, in r²SCAN+rVV10 without spin, then relaxed each glass's atoms and volume at 0 K. Springs kept the hot anions from pairing. So fast a quench leaves more disorder than a real glass has, and the composition may really crystallise or unmix.", "cell": "Number 2 of 6. One cell's values scatter about the glass's.", "atoms_in_the_cell": {"B": 2, "Ca": 11, "N": 26, "O": 31, "Si": 28}, "structure": {"method": "A learned potential's quench, last relaxed in r²SCAN+rVV10 by our DFT code.", "cubic_cell_side_angstrom": 10.79, "positions_angstrom": {"B": [[2.63, 5.71, 7.82], [9.79, 7.62, 8.02]], "Ca": [[6.36, 7.92, 4.69], [2.56, 10.33, 10.26], [8.21, 1.18, 8.34], [5.69, 4.73, 5.93], [6.28, 1.45, 5.59], [9.1, 9.29, 0.12], [3.51, 10.21, 3.39], [9.16, 3.53, 0.57], [2.78, 2.44, 7.64], [5.74, 4.07, 10.69], [3.26, 5.21, 2.34]], "N": [[4.95, 4.01, 3.31], [4.45, 2.11, 9.7], [7.29, 2.55, 3.68], [4.09, 8.41, 7.34], [2.33, 6.35, 6.57], [7.37, 4.72, 1.77], [2.4, 8.87, 1.6], [4.66, 7.06, 1.33], [10.65, 6.54, 7.73], [9.77, 8.9, 7.32], [1.36, 0.84, 3.6], [1.74, 4.81, 8.57], [1.02, 2.44, 6.23], [0.33, 7.78, 5.25], [6.05, 7.77, 9.22], [0.11, 10.58, 5.42], [1.69, 1.73, 9.86], [3.81, 5.95, 8.71], [0.37, 10.39, 0.47], [3.27, 4.01, 0.26], [0.12, 4.98, 5.25], [10.51, 9.24, 2.94], [9.78, 4.02, 7.76], [9.44, 6.47, 3.34], [10.48, 5.23, 10.41], [2.17, 6.4, 0.26]], "O": [[6.73, 8.96, 0.73], [5.39, 9.1, 3.07], [7.15, 7.41, 2.57], [8.63, 8.68, 4.8], [4.48, 1.31, 3.99], [4.67, 6.65, 5.25], [3.52, 8.32, 9.98], [9.32, 2.68, 5.44], [0.53, 2.26, 1.43], [7.92, 10.75, 6.27], [9.64, 1.58, 10.24], [1.56, 9.36, 7.39], [2.75, 0.43, 5.97], [0.76, 5.46, 2.3], [3.05, 8.87, 5.28], [5.16, 10.35, 10.02], [6.01, 0.9, 7.79], [3.01, 1.48, 1.37], [7.68, 3.72, 9.52], [2.5, 3.16, 3.35], [8.76, 7.46, 8.99], [9.44, 1.01, 3.35], [4.09, 3.18, 5.75], [10.74, 7.72, 0.88], [7.27, 5.68, 7.75], [7.29, 8.13, 6.85], [9.79, 3.7, 3.13], [7.71, 10.01, 9.39], [7.14, 5.36, 4.2], [3.54, 0.06, 8.17], [7.19, 3.26, 6.95]], "Si": [[9.93, 7.99, 4.01], [1.34, 1.04, 5.4], [4.9, 0.74, 8.88], [7.32, 7.23, 8.24], [0.34, 1.27, 0.01], [8.01, 4.15, 7.99], [6.6, 3.96, 3.15], [7.85, 5.97, 2.82], [10.49, 5.11, 3.56], [0.0, 5.09, 8.76], [4.04, 2.85, 4.13], [3.22, 7.69, 0.72], [5.83, 8.13, 1.87], [8.91, 2.47, 3.9], [0.35, 9.19, 6.33], [0.54, 6.17, 0.73], [2.75, 5.18, 9.99], [3.54, 7.47, 6.01], [10.51, 3.49, 6.2], [0.64, 6.37, 6.15], [3.07, 2.36, 10.66], [10.64, 10.78, 3.73], [6.4, 9.31, 9.97], [4.38, 7.59, 8.79], [3.08, 9.81, 6.88], [1.82, 1.99, 2.42], [8.41, 9.27, 6.37], [0.74, 9.1, 1.51]]}}, "density": {"method": "The volume that VASP's r²SCAN+rVV10 gave after the learned potential's quench.", "known_error": "It was 4% from the measured density (root mean square) in 45 oxide glasses and dense films.", "g_per_cm3": 2.79}, "thermal_conductivity": {"method": "Calculated by the harmonic theory of Allen and Feldman, in r²SCAN+rVV10 without spin, by our plane-wave PAW DFT code. That relaxed the cell's atoms again at its volume, to 0.003 eV/Å, and found its force constants by perturbation theory, at 500 eV and Γ. They were interpolated to 4×4×4 wavevectors, with the long-ranged forces of the Born charges. A mode's diffusivity sums its couplings to the others by the heat flux, and we gave that sum's delta function a Gaussian's standard deviation of 1.6 meV, which is four spacings of the lower half of the modes. The modes have Bose–Einstein statistics, and the structure is frozen at every temperature. Anharmonicity, the long free paths of sound waves, any electrons' heat and a film's interfaces are left out.", "known_error": "It usually reads low, and it failed its check on films. For about 55 bulk oxide glasses at room temperature, it gave a median 0.8 of the measured value, and 0.65 to 1.1 for eight in ten. About a quarter of those were measured as diffusivities, which we multiplied by our own heat capacities. For 19 oxide and nitride films the median was 0.8 too, but that range was 0.5 to 1.6, and it predicted the changes between one laboratory's films no better than assuming none. In–Zn and In–Ga–Zn oxides read 0.45 to 0.75, and no oxide of Hf or Zr could be checked. Other temperatures are nearly unchecked, and the cold values can be much lower still, as Si₃N₄'s was at 100 K.", "at_300_k_w_per_m_k": 0.936, "along_x_y_and_z_at_300_k_w_per_m_k": [0.943, 0.974, 0.89], "by_temperature_w_per_m_k": {"100 K": 0.424, "150 K": 0.62, "200 K": 0.76, "250 K": 0.861, "300 K": 0.936, "400 K": 1.04, "500 K": 1.1, "600 K": 1.14}}, "dielectric_response": {"method": "Perturbation theory in r²SCAN+rVV10 by our DFT code, on a shifted 2×2×2 mesh, with the ions' part from the harmonic modes at Γ. One soft mode can dominate that part in a cell.", "known_error": "These weren't themselves checked against measurements. In 356 oxide cells both constants were a median 2% above those of a method in VASP, whose static constant erred by about 25% against measured oxides. That one was 1.6 to 1.8 times too high for five of nine films with much La or Zr, and only 0.4 to 0.6 of the four highest measured constants, those of Nb₂O₅, SrTa₂O₆, LaLuO₃ and a bismuth borate.", "electronic_dielectric_constant": 3.13, "static_dielectric_constant": 9.05, "mean_born_charges_e": {"B": 1.76, "Ca": 2.42, "N": -2.22, "O": -1.9, "Si": 3.09}}, "run_times": ["r²SCAN+rVV10 relaxation, perturbation theory with a field and Allen–Feldman sums in our DFT code (98 atoms): 375 s on 16 vCPUs (AMD EPYC)."]}